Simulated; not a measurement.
{"formula": "Cs2MnSe2", "space_group": "Ibam", "property": "lattice thermal conductivity", "of": {"temperature_K": 300}, "method": {"name": "the phonons' Boltzmann equation with three-phonon, four-phonon and isotope scattering but none by spins, and wave-like tunnelling between branches, on forces from r²SCAN+rVV10", "program": "The DFT code, phono3py 4.13 and FourPhonon 1.3, with our own scripts for the force constants", "known_error": "In our test of r²SCAN near 300 K on 44 crystals that are bonded in three dimensions, it lay typically 13% above single crystals' measured values and 50% above polycrystals', and one in ten was off by a factor of 2. None of those was a metal or a magnet, or held hydrogen."}, "notes": ["The conductivity is a mean over directions, for the perfect lattice as it is at 0 K, whether or not that survives to this temperature.", "The force constants were fitted to the forces in 128 randomly displaced supercells, with Born charges found by perturbation theory with PBEsol+U, on the crystal as relaxed in that, with a U of 3.9 eV on Mn.", "The forces are those of the antiferromagnetic state that was calculated, at 0 K. Heat that the spins carry is left out, and so is their scattering of phonons. That scattering would lower the lattice's part, above all where the spins are disordered. In our test at 300 K, MnF₂, MnO and MnTe, and NiO and Fe₂O₃ with a U, came out at 0.7 to 1.4 times their measured conductivities, but Cr₂O₃ at 3.4 times.", "The strongest bonds set the cubic forces' share, which says little of a loosely held atom.", "The carriers' medians are weighted by the heat that each mode carries, and that of the free path needn't be the product of the other two. These medians follow whichever modes still carry the heat, so more scattering can raise them.", "The carriers' speed along a direction is only its part that way, and the figures that name no direction are of the mean.", "Branches are counted from the lowest at each wavevector.", "The phonons' mesh has 990 wavevectors, and a listed mode's share of the heat is that of all its equivalent wavevectors together. The modes nearest Γ also stand for the longer waves that the mesh misses, so their shares, and those of the lowest frequencies, depend on the mesh.", "Tunnelling between branches is in the conductivity, and is left out of the shares of the heat and of the medians.", "The heat capacity and the diffusivity too are the vibrations' alone.", "Wavevectors q are in the reciprocal axes of the conventional cell. After ≡ comes the shortest equivalent one.", "The remaining notes are on the crystal's structure and ground state.", "Without a U, the gap in r²SCAN+rVV10 of a compound with moments on an open d shell can be several times too narrow.", "r²SCAN+rVV10 can choose the wrong magnetic order, or give one to a crystal that really has none."], "caution": "Some of these results are doubtful; see the notes after them.", "values": {"conductivity_W_per_m_K": 0.79, "conductivity_by_axis_W_per_m_K": {"a": 0.65, "b": 0.37, "c": 1.4}, "isotopically_pure_conductivity_W_per_m_K": 0.8, "conductivity_in_100_nm_grains_W_per_m_K": 0.68, "conductivity_by_axis_within_one_100_nm_grain_W_per_m_K": {"a": 0.54, "b": 0.35, "c": 1.2}, "frequency_below_which_heat_is_carried_in_100_nm_grains_cm-1": {"50%": 30, "90%": 97}, "percent_of_heat_by_the_lowest_three_branches_in_100_nm_grains": 67, "lattice_thermal_diffusivity_mm2_per_s": 0.7, "isochoric_heat_capacity_MJ_per_m3_K": 1.13, "heat_carriers": {"median_free_path_nm": 10, "median_speed_km_per_s": 1.5, "median_lifetime_ps": 5.5, "percent_of_heat_capacity_that_carries_half_the_heat": 2.0}, "heat_carriers_along_the_best_direction": {"median_speed_km_per_s": 1.2, "median_lifetime_ps": 5.2, "percent_of_heat_capacity_that_carries_half_the_heat": 1.5}, "heat_carriers_along_the_worst_direction": {"median_speed_km_per_s": 0.95, "median_lifetime_ps": 4.1, "percent_of_heat_capacity_that_carries_half_the_heat": 0.9}, "frequency_below_which_heat_is_carried_cm-1": {"50%": 26, "90%": 91}, "percent_of_heat_by_frequency_cm-1": {"0 to 20": 38, "20 to 40": 34, "40 to 60": 11, "60 to 80": 6, "80 to 100": 4, "100 to 120": 4, "over 120": 4}, "percent_of_heat_by_branch": {"1": 26, "2": 24, "3": 21, "4": 2, "5": 2, "6": 1, "7 to 30": 24}, "modes_that_carry_the_most_heat": [{"branch": 3, "at": "q = (0, 0, 1/11)", "equivalent_wavevectors": 2, "frequency_cm-1": 15, "speed_km_per_s": 3.3, "lifetime_ps": 28, "percent_of_heat": 2.0}, {"branch": 3, "at": "q = (0, 1/5, 1/11)", "equivalent_wavevectors": 4, "frequency_cm-1": 16, "speed_km_per_s": 2.8, "lifetime_ps": 21, "percent_of_heat": 1.8}, {"branch": 3, "at": "q = (1/9, 1/5, 1/11)", "equivalent_wavevectors": 8, "frequency_cm-1": 21, "speed_km_per_s": 2.7, "lifetime_ps": 12, "percent_of_heat": 1.8}, {"branch": 3, "at": "q = (1/9, 0, 1/11)", "equivalent_wavevectors": 4, "frequency_cm-1": 20, "speed_km_per_s": 3.0, "lifetime_ps": 15, "percent_of_heat": 1.5}, {"branch": 2, "at": "q = (0, 0, 1/11)", "equivalent_wavevectors": 2, "frequency_cm-1": 7, "speed_km_per_s": 1.6, "lifetime_ps": 72, "percent_of_heat": 1.2}, {"branch": 2, "at": "q = (0, 2/5, 1/11)", "equivalent_wavevectors": 4, "frequency_cm-1": 15, "speed_km_per_s": 3.1, "lifetime_ps": 12, "percent_of_heat": 1.1}, {"branch": 1, "at": "q = (1/9, 1/5, 0)", "equivalent_wavevectors": 4, "frequency_cm-1": 8, "speed_km_per_s": 1.6, "lifetime_ps": 34, "percent_of_heat": 1.0}, {"branch": 2, "at": "q = (1/9, 0, 0)", "equivalent_wavevectors": 2, "frequency_cm-1": 8, "speed_km_per_s": 1.6, "lifetime_ps": 55, "percent_of_heat": 1.0}], "heat_capacity_weighted_anharmonic_linewidth_percent_of_frequency": 3.8, "cubic_forces_at_classical_thermal_displacements_percent_of_harmonic": 26, "four_phonon_percent_of_heat_carrying_phonons_scattering": 11, "tunnelling_percent_of_conductivity": 12}, "structure": {"cell": {"a": 7.535, "b": 14.323, "c": 6.596}, "sites": [["Cs", "8j", 0.1612, 0.3512, 0], ["Mn", "4a", 0, 0, 0.25], ["Se", "8j", 0.1796, 0.0972, 0]], "relaxed_in": "r²SCAN+rVV10", "starting_structure": "a measured one from the Crystallography Open Database"}, "ground_state": {"method": "r²SCAN+rVV10", "program": "dft", "energy_above_hull_meV_per_atom": 0, "magnetic_order": "antiferromagnetic"}, "notes_on_the_results": {"notes": ["The conductivity would be 13% higher without four-phonon scattering, and 6% lower in the relaxation-time approximation.", "Our own correction for the longest sound waves, which phono3py's mesh samples poorly, gives 6% of the conductivity.", "The grains' walls are taken to scatter every phonon. The conductivity in grains includes 0.10 W/(m K) of tunnelling, which was calculated again with the walls' scattering added to the modes' widths. The values by axis within one grain include tunnelling.", "Tunnelling isn't calculated again for the mean values without four-phonon scattering and with one isotope of each element, but is held at 0.09 W/(m K).", "By the fitted force constants, the lowest optical mode at Γ is 46 cm⁻¹, moving the atoms mostly along b, with 90% of its kinetic energy on Cs; and the lowest mode of the waves that double the cell, at the zone-boundary point q = (0, 0, 1) ≡ (0, 1, 0), is 4 cm⁻¹, moving the atoms mostly along c, with 52% of its kinetic energy on Cs, 36% on Se and 12% on Mn. Under 40 cm⁻¹ the fit can be off by tens of cm⁻¹, and can hide a weak instability. A mode can be low because its atoms are heavy, so these shares needn't show which atom is held most loosely.", "In its harmonic spectrum, by frozen waves, a mode at Γ or on the zone's boundary is too soft, beside the calculation's noise, to be sure of its frequency or that it's real."]}, "run_times": {"this_property": ["Drawing of randomly displaced supercells: 1 s on 4 vCPUs (AMD EPYC).", "r²SCAN+rVV10 single point, 132 runs (spin-polarised): from 14 s (40 atoms, 4 k-points) to 60 s (50 atoms, 9 k-points) on 16 vCPUs (AMD EPYC), summing to 60 min.", "PBEsol+U single point (10 atoms, 32 k-points, spin-polarised): 16 s on 4 vCPUs (AMD EPYC).", "PBEsol+U relaxation (10 atoms, 32 k-points, spin-polarised, 5 steps): 31 s on 4 vCPUs (AMD EPYC).", "PBEsol+U relaxation (10 atoms, 120 k-points, spin-polarised, 2 steps): 14 s on 16 vCPUs (AMD EPYC).", "PBEsol+U single point with band energies (10 atoms, 120 k-points, bands at 61 k-points, spin-polarised): 23 s on 16 vCPUs (AMD EPYC).", "PBEsol+U single point with band energies (10 atoms, 120 k-points, bands at 11 k-points, spin-polarised): 34 s on 4 vCPUs (AMD EPYC).", "PBEsol+U DFPT permittivity and Born charges with their ground state (10 atoms, 48 k-points, further k-points of its own for the field's response, spin-polarised): 39 s on 16 vCPUs (AMD EPYC).", "phono3py and FourPhonon, phonon Boltzmann transport with three-phonon scattering and randomly sampled four-phonon processes, after a fit of force constants to given forces (10 atoms, 990 three-phonon q-points): 3.9 min on 16 vCPUs (AMD EPYC).", "Together these used 17 vCPU-hours."]}}